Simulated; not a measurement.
{"material": "amorphous SiO₂/largely crystalline HfO₂ with an oxide layer of 75% Mg and 25% Sc", "family": "dipole layers between amorphous silica and largely crystalline hafnia", "design": {"dopant": "Mg", "codopant": "Sc", "share": 25}, "added_cations_1e14_per_cm2": {"Mg": 5.44, "Sc": 1.81}, "method": "Learned potentials made this structure. NEP89 quenched the two films, and PET-MAD relaxed them, and then, with every mass set to 25 u, melted the middle of the stack at 5000 K, held it at 3200 K for 4.5 ps, cooled it to 1400 K in 9 ps and then to 100 K, and relaxed it. r²SCAN at 500 eV (PAW, Γ point, dipole correction) then relaxed it for up to 12 steps, towards 0.12 eV/Å. Atoms tagged 0 stayed where the potentials put them, and those tagged 2 moved as one body. The undoped stacks' and crystalline oxides' values were calculated beforehand in the DFT code, with the same PAW files. A threshold shift is the vacuum step of a blank, which is the same stack with a layer of HfO₂, less this stack's.", "check_against_measurements": "This method missed its check: for six elements, differences between mean shifts were 0.32 V off, where 0.25 was allowed and predicting no change gives 0.44. That supports a large change's direction, and not its size. The other quantities are unchecked. Measured with Sc alone, in other stacks: −0.05 V for a whole film of its oxide, with fixed charge taken out (Adachi et al., ECS Transactions 11(4), 157, 2007).", "limits": "There is no silicon channel, gate metal or fixed charge, and the layer was put at the interface by hand. The potentials have no explicit long-range electrostatics. PET-MAD's energies favour large dipoles more than r²SCAN's do, so it probably exaggerates differences between layers. The slab's free faces can set its gap. The melt's height is fixed by an assumed volume for each oxide, which the added thickness mostly repeats.", "note": "This is one small glass. Its step scatters from glass to glass by 0.6 to 1.2 V, depending on the layer, so only the mean of many is a prediction. A state's shares are as the DFT code divides it among the atoms, and another division would give other shares.", "zero_of_the_shifts": "The blank only adds HfO₂ to HfO₂, which should shift nothing, yet its vacuum step lies 0.26 ± 0.05 V from that of the stack with no layer, for an unknown cause. So the zero of these shifts is unsure by about that much, and those from the blank were mostly more negative than the measured ones.", "threshold_shift_of_all_cells_V": {"mean": -0.385, "standard_error": 0.079, "cells": 128, "mean_from_the_stack_with_no_layer": -0.121}, "r2SCAN": {"vacuum_step_hafnia_less_silica_eV": -1.342, "slab_gap_eV": 4.133, "highest_filled_state_shares": {"O": 0.94, "Si": 0.04, "Hf": 0.02, "Mg": 0.01, "Sc": 0.0}, "lowest_empty_state_shares": {"O": 0.39, "Si": 0.0, "Hf": 0.6, "Mg": 0.0, "Sc": 0.01}, "threshold_shift_V": -0.086, "largest_force_left_eV_per_angstrom": 0.075, "dopants": {"Mg": {"effective_coordination_number": 4.66, "oxygen_bond_angstrom": 2.053, "share_of_its_oxygens_on_Si": 0.42, "share_of_its_oxygens_on_Hf": 0.71}, "Sc": {"effective_coordination_number": 4.71, "oxygen_bond_angstrom": 2.085, "share_of_its_oxygens_on_Si": 0.3, "share_of_its_oxygens_on_Hf": 0.8}}, "Si_O_Si_bridges": 42, "oxygens_on_one_Si": 12, "O_O_bonds": 0}, "structure_from_the_learned_potentials": {"cell_angstrom": [10.5, 10.5, 28.0], "elements": "O Si Si Si O O O Si O O O Si Si O Si O Si Si Si O Si O O Si O O O Si Si O O O O O Si O O Si O O Si O O O O Si O O Si O O O O Si O Si O O O Si Si O O Si O O O O O O O O O O O O O O O Hf O O O Hf O O O Hf O O Hf O Hf O O O O Hf O O O Hf O O Hf O O Hf Hf Hf O O O Hf O Hf O O O O O Hf Hf Hf Hf O O O Hf Hf O O Hf O O O Hf Hf Hf O Hf O O O O O Mg O O Sc O Sc Mg O O Mg Mg Mg O O Mg", "tags": "00111100000110111001000110100110001110100111110011010100111110001101111012212111111212121221211121122221122121122121221212122111122212221121222111111111111111111", "positions_angstrom": [[3.377, 3.662, 5.817], [4.443, 4.417, 6.801], [7.158, 6.585, 8.987], [4.946, 2.244, 11.758], [6.252, 5.157, 12.842], [1.689, 7.399, 12.114], [4.053, 10.207, 8.266], [3.452, 9.07, 7.263], [10.32, 10.194, 5.63], [0.429, 7.787, 6.914], [9.6, 4.135, 7.128], [5.999, 9.12, 11.81], [4.998, 0.04, 9.586], [0.727, 4.237, 5.173], [6.669, 6.721, 15.607], [4.37, 1.056, 10.726], [0.141, 7.631, 12.757], [1.226, 7.245, 8.262], [0.24, 4.218, 8.247], [4.67, 4.125, 15.755], [5.361, 7.169, 6.745], [0.87, 9.965, 8.085], [9.397, 2.346, 5.14], [9.56, 8.481, 9.993], [0.736, 1.134, 9.988], [4.699, 8.564, 6.358], [8.729, 4.099, 11.909], [9.644, 3.925, 5.541], [10.428, 0.563, 8.76], [10.389, 8.842, 13.917], [9.305, 10.003, 9.425], [4.219, 6.012, 6.678], [7.773, 5.666, 7.773], [6.551, 6.678, 5.753], [1.58, 1.866, 11.151], [4.672, 3.666, 10.998], [10.095, 3.826, 9.638], [0.819, 9.331, 6.585], [8.777, 1.8, 10.567], [2.749, 7.837, 8.1], [1.814, 3.294, 6.02], [8.327, 7.571, 9.497], [6.563, 2.106, 11.741], [4.966, 9.592, 12.854], [7.361, 8.178, 15.515], [2.803, 6.182, 11.84], [6.019, 4.172, 6.408], [0.948, 5.666, 8.358], [7.36, 1.066, 10.781], [6.504, 0.753, 9.413], [9.992, 1.498, 7.507], [9.691, 8.446, 11.629], [1.41, 1.772, 5.609], [3.523, 4.016, 9.886], [2.364, 9.515, 6.134], [7.235, 5.285, 6.263], [4.344, 6.718, 11.869], [2.478, 2.83, 10.212], [0.479, 7.85, 9.558], [9.612, 3.15, 11.014], [5.921, 6.287, 11.755], [4.112, 3.984, 8.325], [5.928, 7.349, 8.273], [10.37, 1.303, 5.926], [6.48, 5.846, 10.271], [2.082, 0.862, 12.297], [1.483, 3.366, 7.618], [7.393, 10.177, 11.743], [5.371, 9.138, 10.301], [6.707, 7.688, 12.104], [2.786, 5.408, 10.374], [8.346, 4.826, 5.147], [0.038, 1.573, 16.771], [3.426, 5.321, 21.043], [10.424, 0.07, 21.04], [8.691, 1.404, 19.249], [6.924, 7.849, 20.853], [5.462, 3.642, 18.459], [0.47, 2.859, 11.881], [3.609, 7.969, 18.61], [5.136, 6.62, 19.254], [1.656, 1.613, 18.969], [9.663, 1.164, 13.802], [10.426, 3.847, 22.428], [3.518, 1.784, 16.813], [8.674, 2.554, 22.8], [8.708, 6.58, 19.255], [1.675, 1.184, 21.322], [2.924, 4.35, 18.305], [5.174, 7.806, 22.808], [3.426, 3.846, 22.425], [5.07, 0.148, 15.223], [5.177, 1.183, 21.322], [6.755, 6.174, 17.195], [1.624, 7.04, 19.045], [10.134, 6.224, 13.278], [3.424, 2.595, 20.839], [8.899, 1.853, 15.499], [5.194, 1.251, 19.259], [1.679, 4.994, 22.859], [3.425, 0.068, 21.037], [8.675, 6.439, 21.34], [1.674, 2.553, 22.793], [0.103, 4.349, 18.027], [1.628, 5.583, 17.459], [8.675, 10.25, 22.856], [10.426, 5.323, 21.047], [6.435, 9.879, 16.346], [10.424, 9.103, 22.435], [5.161, 2.214, 15.405], [1.747, 5.141, 15.557], [5.175, 2.552, 22.794], [10.418, 2.599, 20.841], [10.286, 2.476, 18.585], [5.176, 4.993, 22.858], [10.186, 7.977, 18.615], [10.416, 7.85, 20.854], [8.672, 7.807, 22.815], [0.37, 9.349, 17.284], [6.924, 2.597, 20.84], [5.211, 6.758, 15.006], [8.674, 1.186, 21.325], [6.873, 2.296, 18.668], [5.177, 6.435, 21.336], [6.926, 3.846, 22.428], [8.393, 3.214, 17.446], [7.099, 2.692, 14.635], [2.938, 9.684, 18.098], [7.831, 4.279, 13.633], [3.425, 9.102, 22.432], [6.927, 5.322, 21.045], [1.676, 10.249, 22.853], [1.82, 0.309, 16.93], [5.174, 10.248, 22.854], [1.672, 7.807, 22.807], [8.677, 4.995, 22.86], [6.97, 7.555, 18.739], [3.641, 2.539, 18.661], [6.925, 9.101, 22.434], [10.186, 6.75, 16.987], [1.675, 6.436, 21.336], [6.926, 0.068, 21.04], [3.423, 7.846, 20.851], [8.356, 8.826, 18.0], [2.175, 0.044, 15.029], [9.55, 3.843, 14.949], [4.848, 5.259, 17.657], [8.264, 10.383, 15.432], [3.422, 6.674, 17.085], [9.007, 4.994, 16.715], [5.558, 8.805, 17.858], [3.644, 5.538, 14.876], [9.413, 8.718, 15.946], [2.597, 5.163, 13.092], [6.578, 1.378, 16.87], [8.678, 9.966, 13.369], [0.699, 4.745, 13.935], [0.842, 0.211, 13.679], [4.488, 2.098, 13.332], [7.816, 5.7, 15.06], [3.671, 0.17, 13.666]]}, "structure_after_r2SCAN": {"cell_angstrom": [10.5, 10.5, 28.0], "elements": "O Si Si Si O O O Si O O O Si Si O Si O Si Si Si O Si O O Si O O O Si Si O O O O O Si O O Si O O Si O O O O Si O O Si O O O O Si O Si O O O Si Si O O Si O O O O O O O O O O O O O O O Hf O O O Hf O O O Hf O O Hf O Hf O O O O Hf O O O Hf O O Hf O O Hf Hf Hf O O O Hf O Hf O O O O O Hf Hf Hf Hf O O O Hf Hf O O Hf O O O Hf Hf Hf O Hf O O O O O Mg O O Sc O Sc Mg O O Mg Mg Mg O O Mg", "tags": "00111100000110111001000110100110001110100111110011010100111110001101111012212111111212121221211121122221122121122121221212122111122212221121222111111111111111111", "positions_angstrom": [[3.377, 3.662, 5.817], [4.443, 4.417, 6.801], [7.166, 6.591, 8.968], [4.964, 2.292, 11.657], [6.221, 5.146, 12.759], [1.764, 7.508, 11.988], [4.053, 10.207, 8.266], [3.452, 9.07, 7.263], [10.32, 10.194, 5.63], [0.429, 7.787, 6.914], [9.6, 4.135, 7.128], [6.023, 9.114, 11.741], [5.03, 0.062, 9.534], [0.727, 4.237, 5.173], [6.772, 6.78, 15.347], [4.392, 1.104, 10.638], [0.224, 7.675, 12.651], [1.226, 7.245, 8.262], [0.24, 4.218, 8.247], [4.758, 4.184, 15.51], [5.361, 7.169, 6.745], [0.87, 9.965, 8.085], [9.397, 2.346, 5.14], [9.55, 8.5, 9.956], [0.75, 1.144, 9.975], [4.699, 8.564, 6.358], [8.718, 4.161, 11.763], [9.644, 3.925, 5.541], [10.428, 0.563, 8.76], [10.502, 8.856, 13.825], [9.29, 10.015, 9.39], [4.219, 6.012, 6.678], [7.773, 5.666, 7.773], [6.551, 6.678, 5.753], [1.593, 1.92, 11.109], [4.662, 3.725, 10.954], [10.099, 3.795, 9.609], [0.819, 9.331, 6.585], [8.809, 1.779, 10.553], [2.749, 7.837, 8.1], [1.814, 3.294, 6.02], [8.32, 7.593, 9.472], [6.578, 2.158, 11.631], [4.96, 9.546, 12.767], [7.467, 8.23, 15.255], [2.839, 6.27, 11.7], [6.019, 4.172, 6.408], [0.948, 5.666, 8.358], [7.37, 1.079, 10.716], [6.533, 0.767, 9.342], [9.992, 1.498, 7.507], [9.704, 8.519, 11.589], [1.41, 1.772, 5.609], [3.515, 4.073, 9.851], [2.364, 9.515, 6.134], [7.235, 5.285, 6.263], [4.384, 6.778, 11.766], [2.457, 2.909, 10.18], [0.463, 7.85, 9.544], [9.619, 3.141, 10.98], [5.942, 6.301, 11.689], [4.112, 3.984, 8.325], [5.928, 7.349, 8.273], [10.37, 1.303, 5.926], [6.507, 5.822, 10.23], [2.144, 0.917, 12.218], [1.483, 3.366, 7.618], [7.385, 10.198, 11.676], [5.407, 9.158, 10.233], [6.755, 7.69, 12.02], [2.821, 5.506, 10.238], [8.346, 4.826, 5.147], [0.136, 1.613, 16.528], [3.541, 5.358, 20.755], [10.54, 0.107, 20.752], [8.804, 1.436, 18.971], [7.04, 7.885, 20.564], [5.57, 3.683, 18.167], [0.485, 2.914, 11.853], [3.721, 7.991, 18.327], [5.242, 6.634, 18.968], [1.761, 1.654, 18.714], [9.722, 1.178, 13.591], [10.541, 3.884, 22.14], [3.6, 1.831, 16.578], [8.789, 2.59, 22.512], [8.818, 6.592, 18.966], [1.79, 1.22, 21.034], [3.035, 4.405, 18.045], [5.29, 7.842, 22.52], [3.541, 3.882, 22.137], [5.161, 0.193, 15.048], [5.292, 1.22, 21.034], [6.865, 6.21, 16.924], [1.732, 7.067, 18.779], [10.238, 6.245, 13.098], [3.539, 2.631, 20.551], [8.968, 1.874, 15.295], [5.308, 1.297, 18.977], [1.794, 5.03, 22.571], [3.54, 0.104, 20.748], [8.79, 6.476, 21.052], [1.79, 2.59, 22.505], [0.203, 4.396, 17.759], [1.728, 5.617, 17.191], [8.791, 10.287, 22.568], [10.541, 5.36, 20.759], [6.547, 9.912, 16.126], [10.54, 9.14, 22.147], [5.241, 2.251, 15.234], [1.838, 5.116, 15.317], [5.291, 2.589, 22.506], [10.533, 2.635, 20.553], [10.388, 2.528, 18.321], [5.291, 5.029, 22.57], [10.299, 8.009, 18.362], [10.532, 7.887, 20.565], [8.788, 7.844, 22.526], [0.468, 9.402, 17.086], [7.039, 2.633, 20.552], [5.308, 6.821, 14.775], [8.79, 1.223, 21.037], [6.99, 2.35, 18.407], [5.293, 6.472, 21.048], [7.042, 3.882, 22.14], [8.492, 3.283, 17.212], [7.165, 2.689, 14.448], [3.054, 9.714, 17.868], [7.847, 4.288, 13.483], [3.541, 9.138, 22.143], [7.043, 5.358, 20.756], [1.792, 10.285, 22.565], [1.916, 0.354, 16.747], [5.29, 10.285, 22.566], [1.788, 7.844, 22.518], [8.792, 5.031, 22.572], [7.08, 7.577, 18.465], [3.752, 2.602, 18.41], [7.041, 9.138, 22.146], [10.303, 6.808, 16.709], [1.791, 6.473, 21.048], [7.042, 0.105, 20.752], [3.538, 7.883, 20.563], [8.455, 8.856, 17.746], [2.252, 0.03, 14.868], [9.607, 3.863, 14.728], [4.941, 5.295, 17.365], [8.384, 10.407, 15.239], [3.508, 6.718, 16.778], [9.108, 5.064, 16.482], [5.654, 8.816, 17.602], [3.729, 5.602, 14.641], [9.531, 8.744, 15.735], [2.627, 5.2, 12.889], [6.73, 1.4, 16.639], [8.758, 9.951, 13.207], [0.763, 4.718, 13.712], [0.899, 0.22, 13.557], [4.512, 2.131, 13.22], [7.927, 5.768, 14.812], [3.722, 0.201, 13.544]]}, "run_times": ["melt and quench of 2 cells with the learned potential PET-MAD, 64 runs (161 atoms): 1,972 to 5,791 s each on 4 vCPUs (AMD EPYC, Intel Xeon).", "r²SCAN relaxation, 128 runs (161 atoms): 85 to 767 s each on 16 vCPUs (AMD EPYC, Intel Xeon).", "HSE06 single point, 4 runs (161 atoms): 411 to 1,130 s each on 16 vCPUs (AMD EPYC, Intel Xeon)."]}